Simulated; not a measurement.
{"formula": "CdNpTiO6", "space_group": "P-31c", "property": "Mössbauer parameters", "of": {"nucleus": "237Np"}, "method": {"name": "r²SCAN", "program": "dft", "known_error": "In our tests its isomer shifts missed 6 measured ones by 6 mm/s on average, of a range of 92."}, "notes": ["The parameters are for atoms at rest. They are calculated with harder PAW data than usual. Velocities are for the γ ray of 59.54 keV. They are calculated without the U, on the structure and in the magnetic order that r²SCAN+U gave. The coupling is eQVzz, for the ground level's tabulated quadrupole moment Q of +3886 mb (Stone, IAEA, INDC(NDS)-0833, 2021).", "The isomer shift is against NpAl₂, from the density at the nucleus by a straight line that is fitted to the measured shifts of 6 sites. So few sites, of which only one is in a metal, make the known error itself unsure. The one of Np(VI) was missed by 16 mm/s when it was left out of the fit. We haven't compared this nucleus's calculated couplings with measured ones.", "Spin–orbit coupling is left out, which can move the gradients at and beside Np. In our tests it moved some heavy elements' by next to nothing, and Bi's in Bi₂Se₃ by over half.", "The gradients are those of the magnetic state, whose order, uneven filling of the orbitals or slight distortion can give a site a gradient or an asymmetry that the structure's symmetry forbids.", "The line was fitted to shifts from −57 to +35 mm/s, so one outside that range may be further off.", "The remaining notes are on the crystal's structure and ground state.", "The ground state's moments on neptunium are the spins alone, without the orbital moments that spin–orbit coupling brings. The real moments on neptunium, and their order, may be quite different, or they may vanish.", "r²SCAN+U can choose the wrong magnetic order, or give one to a crystal that really has none."], "caution": "The crystal's structure or ground state is in some doubt; see the notes after the results.", "values": {"sites": {"Np": {"isomer_shift_mm_per_s": -60, "quadrupole_coupling_mm_per_s": null}}}, "structure": {"cell": {"a": 5.378, "c": 9.377}, "sites": [["Cd", "2b", 0, 0, 0], ["Np", "2c", "1/3", "2/3", 0.25], ["Ti", "2d", "2/3", "1/3", 0.25], ["O", "12i", 0.0127, 0.3677, 0.6385]], "relaxed_in": "r²SCAN+U (U = 1 eV on Np and 1.4 eV on Ti)", "starting_structure": "a calculated one from the Alexandria database"}, "ground_state": {"method": "r²SCAN+U", "program": "dft", "energy_above_hull_meV_per_atom": 40, "magnetic_order": "ferromagnetic", "kind_of_order_is_decided_in_this_method": false}, "notes_on_the_results": {"notes": ["At Np the calculation gives a quadrupole coupling eQVzz of +81.51 mm/s, from Vzz = +41.7 along c and η = 0, with Vzz in 10²¹ V/m².", "No quadrupole coupling is given as a value, since the f shell may be partly filled, and this calculation can't be relied on for which of its orbitals are filled.", "No hyperfine field is given, since at Np it usually comes mostly from the 5f electrons' orbital moment, which needs spin–orbit coupling.", "The remaining notes are on the crystal's structure and ground state.", "The magnetic order is undecided, since the lowest states are too close to rank with confidence.", "The gap depends on the order: in r²SCAN+U and on the same k-points, another state, with opposed spins and no net moment, has a gap that is 0.12 eV wider.", "The electrons with a U may settle in several states, and this is the lowest that a search found in this cell."]}, "run_times": {"this_property": ["r²SCAN single point (18 atoms, 48 k-points, spin-polarised): 32 s on 4 vCPUs (Intel Xeon).", "r²SCAN single point (18 atoms, 196 k-points, spin-polarised): 7 s on 16 vCPUs (AMD EPYC).", "r²SCAN single point with electric field gradients (18 atoms, 196 k-points, spin-polarised, 800 eV cutoff): 19 s on 16 vCPUs (AMD EPYC).", "Together these used 9.1 vCPU-minutes."]}}